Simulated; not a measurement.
{"formula": "ZrNiH", "space_group": "Cmcm", "property": "relaxed structure and formation energy", "method": {"name": "r²SCAN", "program": "dft", "known_error": "On compounds other than oxides and halides in our tests, it missed measured formation enthalpies by 0.06 eV per atom and volumes by 1.6% on average. Its competing phases and elements may have used any of our builds. Put on one zero, their energies agreed within 0.13 meV per atom in nine of ten, but about one magnetic run in fifty ended in another state."}, "notes": ["A learned potential took the relaxation's first steps, and DFT finished it. No distortion of lower symmetry was looked for, except any that an order of spins or orbitals brings, so the crystal may be unstable against one.", "The hull is built from a list of measured and predicted phases of these elements, in the same method. Most of those were relaxed by a learned potential and then loosely by DFT, which in a few left the potential's cell as it was.", "In our tests the cohesive energies of 22 transition metals missed by 0.4 eV per atom on average, and a compound carries its elements' errors in proportion.", "The states at the Fermi level are averaged over about 0.1 eV.", "The formation energy leaves out zero-point energy, which matters with so much hydrogen.", "The formation energy is relative to ω-Zr (lower in r²SCAN than its usual form), ferromagnetic fcc Ni and H₂ molecules.", "Our list of phases has no other structure of this formula, so none was compared."], "structure": {"cell": {"a": 3.354, "b": 10.476, "c": 3.91}, "sites": [["Zr", "4c", 0, 0.1416, 0.25], ["Ni", "4c", 0, 0.4313, 0.25], ["H", "4c", 0, 0.7687, 0.25]], "relaxed_in": "r²SCAN", "before_relaxation": {"source": "a calculated one from the Materials Project", "space_group": "Cmcm", "cell": {"a": 3.322, "b": 10.263, "c": 4.068}, "sites": [["Zr", "4c", 0, 0.1427, 0.25], ["Ni", "4c", 0, 0.4274, 0.25], ["H", "4c", 0, 0.7828, 0.25]]}}, "values": {"formation_energy_eV_per_atom": -0.457, "energy_above_hull_meV_per_atom": 82, "cohesive_energy_eV_per_atom": 4.68, "band_gap_eV": 0.0, "states_at_fermi_level_per_eV_per_atom": 0.47, "unenhanced_sommerfeld_coefficient_mJ_per_K2_per_mol_of_atoms": 1.11, "density_g_per_cm3": 7.3, "volume_Å3_per_atom": 11.45, "magnetic_order": "none", "dimensions_of_bonding": 3, "is_polar": false, "nearest_neighbours_Å": {"Zr–H": 2.14, "Ni–H": 2.39}, "neighbours": {"Zr": "4 H (2 at 2.14 and 2 at 2.17 Å), 7 Ni (4 at 2.69, 2 at 2.77 and 1 at 3.04 Å) and 6 Zr (2 at 3.35 and 4 at 3.43 Å)", "Ni": "4 H (2 at 2.39 and 2 at 2.87 Å), 2 Ni at 2.43 Å and 7 Zr (4 at 2.69, 2 at 2.77 and 1 at 3.04 Å)", "H": "4 Zr (2 at 2.14 and 2 at 2.17 Å) and 4 Ni (2 at 2.39 and 2 at 2.87 Å) [HZr₄ tetrahedron, angles 103 to 129°]"}, "lowest_mixture_of_other_formulas": [{"formula": "ZrH2", "space_group": "I4/mmm", "share_of_atoms": 0.5, "formation_energy_eV_per_atom": -0.633, "structure_is_from": "the Materials Project"}, {"formula": "ZrNi3", "space_group": "P6_3/mmc", "share_of_atoms": 0.333, "formation_energy_eV_per_atom": -0.441, "structure_is_from": "the Materials Project"}, {"formula": "ZrNi", "space_group": "Cmcm", "share_of_atoms": 0.167, "formation_energy_eV_per_atom": -0.456, "structure_is_from": "the Materials Project"}], "energy_above_that_mixture_meV_per_atom": 82}, "measured": ["Measured: volume 11.76 Å³/atom (diffraction)."], "notes_on_the_results": {"notes": ["Through its 4 H, Zr shares a face with 1 Ni, edges with 4 Zr and 4 Ni, and corners with 4 Zr (Zr–H–Zr 103 to 129°) and 4 Ni. Through its 4 H, Ni shares a face with 1 Zr, edges with 4 Zr and 4 Ni, and corners with 4 Zr and 4 Ni (Ni–H–Ni 86 to 89°).", "The relaxed crystal is itself among the listed phases, one from the Materials Project, and the Materials Project or the COD lists a sample in its space group.", "No lower state came from starting with parallel or opposed spins."]}, "run_times": {"relaxation_and_ground_state": ["r²SCAN single point, 9 runs: from 8 s (6 atoms, 144 k-points, spin-polarised) to 20 s (12 atoms, 240 k-points, spin-polarised, light settings) on 4 vCPUs (AMD EPYC), summing to 1.9 min.", "r²SCAN single point, 2 runs (12 atoms, 240 k-points, spin-polarised, light settings): 10 to 12 s each on 16 vCPUs (AMD EPYC).", "r²SCAN relaxation (6 atoms, 576 k-points, 9 steps): 23 s on 4 vCPUs (AMD EPYC).", "r²SCAN relaxation (6 atoms, 1,344 k-points, 5 steps): 12 s on 16 vCPUs (AMD EPYC).", "r²SCAN single point with band energies (6 atoms, 648 k-points, bands at 491 k-points): 8 s on 16 vCPUs (AMD EPYC).", "Together these used 20 vCPU-minutes."]}}